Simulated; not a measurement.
{"formula": "BiSc3Te2", "space_group": "I4/mmm", "property": "Bader charges", "method": {"name": "r²SCAN+rVV10, with Bader's analysis of the density", "program": "our DFT code", "known_error": "In our tests on over 100 crystals, our DFT code's and VASP's mean charges of an element differed by 0.01 e in the median, and by about 0.3 e at most, in perchlorates, where our DFT code's match a calculation with all the electrons."}, "notes": ["A Bader charge is not an oxidation state: in a salt it's usually smaller, and in an alloy it also counts how the atoms share the space.", "Our own script averages the atoms' charges, and gives any maximum of the density on a bond between two like atoms of a non-metal or metalloid to those atoms.", "Electrons between the atoms, as in an electride, count as an atom's unless the density has a maximum there.", "The values leave out spin–orbit coupling."], "structure": {"cell": {"a": 4.175, "c": 17.689}, "sites": [["Bi", "2a", 0, 0, 0], ["Sc", "2b", 0, 0, 0.5], ["Sc", "4e", 0, 0, 0.1669], ["Te", "4e", 0, 0, 0.3329]], "relaxed_in": "r²SCAN+rVV10", "starting_structure": "a calculated one from the Alexandria database"}, "values": {"mean_charges_e": {"Bi": -1.62, "Sc": 1.53, "Te": -1.48}, "mean_basin_volumes_Å3": {"Bi": 39.8, "Sc": 12.6, "Te": 38.2}}, "ground_state": {"method": "r²SCAN+rVV10", "program": "our DFT code", "energy_above_hull_meV_per_atom": 52, "magnetic_order": "none"}, "run_times": {"this_property": ["Our DFT code, r²SCAN+rVV10 single point with Bader charges (6 atoms, 576 k-points): 18 s on 4 vCPUs (AMD EPYC)."]}}